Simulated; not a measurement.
{"formula": "K3La3CeS8", "space_group": "R-3m", "property": "spin–orbit splittings at the band edges", "method": {"name": "r²SCAN with spin–orbit coupling", "program": "dft", "known_error": "In our tests on 11 semiconductors with no atom heavier than tellurium, r²SCAN's split-off energies were typically 5% under the measured ones (in Carrier and Wei, arXiv:cond-mat/0403409), while its gaps are usually too narrow, and its spin splittings have had only one test against measurement (Sakano et al., arXiv:1205.3005)."}, "notes": ["The bands, and so the gap, were made self-consistent with spin–orbit coupling, with no atom moved.", "The crystal has an inversion, which with time reversal keeps every level twofold, so no band's spins are split.", "Coordinates of k are in the reciprocal axes of the conventional cell.", "The remaining notes are on the crystal's structure and ground state.", "r²SCAN leaves the 4f electron of trivalent Ce at the Fermi level, which can make an insulator a metal. A partly filled 4f shell has several states in r²SCAN, and a calculation can end in one that is up to 0.1 eV per atom above the lowest.", "The gap in r²SCAN+rVV10 is typically 20 to 30% too narrow, by our tests."], "caution": "The crystal's structure or ground state is in some doubt; see the notes after the results.", "structure": {"cell": {"a": 8.463, "c": 21.867}, "sites": [["K", "9d", 0.5, 0, 0.5], ["La", "9e", 0.5, 0, 0], ["Ce", "3a", 0, 0, 0], ["S", "6c", 0, 0, 0.2628], ["S", "18h", 0.1584, 0.8416, 0.0669]], "relaxed_in": "r²SCAN+rVV10", "starting_structure": "a calculated one from the Alexandria database"}, "values": {"r²SCAN_gap_without_the_coupling_eV": 1.63, "r²SCAN_gap_with_the_coupling_eV": 1.54, "valence_top_at": "Γ", "conduction_bottom_at": "zone-boundary point k = (0, 0.5, 1)", "valence_spin_splitting_meV": 0, "valence_spin_splitting_coefficient_α_eV_Å": 0, "conduction_spin_splitting_meV": 0, "conduction_spin_splitting_coefficient_α_eV_Å": 0}, "ground_state": {"method": "r²SCAN+rVV10", "program": "dft", "energy_above_hull_meV_per_atom": 39, "magnetic_order": "none"}, "notes_on_the_results": {"notes": ["Without the coupling, neither edge is a threefold level that lies clear of the other bands, so no split-off energy is given.", "The remaining notes are on the crystal's structure and ground state.", "Its Ce comes out tetravalent, with no moment, which is doubtful in a compound without N, O, F or Cl: in our tests Ce was trivalent in all 30 such compounds that had a gap and a measured structure, though most of their formulas ask for that. So the real crystal, if it exists, may have moments on Ce, and then a narrower gap or none, whatever the method's usual error."]}, "run_times": {"this_property": ["r²SCAN single point, 2 runs (15 atoms): 8 s (3×3×3 k-mesh) and 21 s (108 k-points) on 4 vCPUs (Intel Xeon).", "r²SCAN single point with band energies (15 atoms, 3×3×3 k-mesh, bands at 35 k-points): 9 s on 16 vCPUs (Intel Xeon).", "r²SCAN single point with band energies (15 atoms, 3×3×3 k-mesh, bands at 25 k-points): 25 s on 4 vCPUs (Intel Xeon).", "r²SCAN+SOC single point with band energies (15 atoms, 3×3×3 k-mesh, with a search for the band edges over many further k-points): 13 s on 16 vCPUs (Intel Xeon).", "Together these used 9.5 vCPU-minutes."]}}